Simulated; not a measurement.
{"formula": "Y4CoRu", "space_group": "C2/c", "property": "magnetic moments under pressure", "method": {"name": "r²SCAN, from cells of slightly less and more volume with the shape and atoms relaxed, at 0 K", "program": "dft", "known_error": "In our tests of r²SCAN on three strongly magnetic metals, the net moment's fall with pressure was within 12% of the measured one in two of them, but three times too small in YFe₂, and in 29 crystals whose d ln m/d ln V was 1 or more, another meta-GGA found no magnetic order in half, and typically differed by a factor of two in the rest."}, "notes": ["The remaining notes are on the crystal's structure and ground state.", "r²SCAN puts the magnetic metals Cr, Fe and Co too low in energy beside many of their compounds, so one that has been made can seem unstable, most of all where that element is among its competing phases.", "r²SCAN can give a metal moments that are too large, or that the real one lacks, and can choose the wrong order."], "caution": "The crystal's structure or ground state is in some doubt; see the notes after the results.", "structure": {"cell": {"a": 8.916, "b": 12.958, "c": 6.284, "beta": 125.38}, "sites": [["Y", "8f", 0.1322, 0.1779, 0.0995], ["Y", "8f", 0.1983, 0.4389, 0.2639], ["Co", "4e", 0, 0.0013, 0.25], ["Ru", "4e", 0, 0.6353, 0.25]], "relaxed_in": "r²SCAN", "starting_structure": "a calculated one from the Alexandria database"}, "values": {"log_moment_slope_with_log_volume": 2.72, "hydrostatic_bulk_modulus_GPa": 54.5}, "ground_state": {"method": "r²SCAN", "program": "dft", "energy_above_hull_meV_per_atom": 72, "magnetic_order": "ferrimagnetic", "kind_of_order_is_decided_in_this_method": false}, "notes_on_the_results": {"notes": ["With 2% less and more volume (steps of 0.02 in ln V), and the shape and atoms relaxed, in the same magnetic order, the pressure changes by +1.13 and −1.05 GPa, which is a bulk modulus of 54.5 GPa. Each 1% of volume changes a by 0.36%, b by 0.32% and c by 0.47%, and the angles too.", "The integral of the spin density's size, which is 0.46 μB per atom, changes by −5.58% when squeezed and by +5.30% when stretched, so d ln m/d ln V is 2.72. The net moment changes by +0.024 and −0.031 μB per formula unit.", "The remaining notes are on the crystal's structure and ground state.", "The magnetic order is undecided, since the lowest states are too close to rank with confidence."]}, "run_times": {"this_property": ["r²SCAN relaxation in a fixed cell, 9 runs (12 atoms, 320 k-points, spin-polarised): from 78 s (1 step) to 3.9 min (4 steps) on 16 vCPUs (Intel Xeon), summing to 21 min."]}}